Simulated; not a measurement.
{"material": "amorphous Si₃₉Al₃₇B₂₄ oxynitride with 50% N", "family": "silicate glasses and oxynitrides", "design": {"base": "B", "second": "Al", "second_percent": 37, "third": "Si", "third_percent": 39, "fourth": null, "fourth_percent": 0, "nitrogen": 50}, "nominal_atomic_percent": {"Al": 15.7, "B": 10.19, "N": 28.78, "O": 28.78, "Si": 16.55}, "method": "One cell of this glass, which learned potentials quenched from the melt and DFT then relaxed. One cell's values scatter about the glass's. Springs kept the hot anions from pairing. So fast a quench leaves more disorder than a real glass has, and the composition may really crystallise or unmix. VASP then calculated the cells in r²SCAN+rVV10 at one k-point, without spin. A cell counts as relaxed if no force is over 0.15 eV/Å. A learned potential proposes how the ions follow a strain or a field, and directions in which it slides are pinned. That can leave one cell's modulus a fifth too high. The moduli are Voigt's averages, an upper bound. Neighbours are counted within 1.32 times the cation's usual distance to its three nearest anions, and their means are over the cations. The mean bond length averages each kind of bond's median. The formation energy is from the elements' crystals and molecules, whose runs had their own cutoff and k-meshes, with no correction. The electrons' responses are plain r²SCAN's. The spectrum is of independent electrons on a finer mesh, with the empty bands raised by HSE06's shift. Tauc's line is fitted where α is 30,000 to 200,000 per cm, and no gap is given where it ends well below the cells' lowest transitions. The index is at 633 nm, from ε∞ in a finite field, with that spectrum's dispersion.", "check_against_measurements": {"summary": "Against measurements on dense films and bulk glasses of oxides and oxynitrides, this method's mean error, and its root-mean-square error in a change, were: density 1% low and 5% (45 cases); Young's modulus 18% low and 21% (29 cases); index 1% high and 3% (34 cases); dielectric constant κ 3% low and 37% (76 cases); Tauc gap 13% low and 23% (31 cases, and 1 with no value). Over amorphous materials of all sorts, they were 1% high and 2% for 50 bond lengths, and 1% high and 13% for 53 coordination numbers. No formation energy or thermal conductivity was compared.", "properties": {"density": {"bar": "met", "least_change_taken_as_resolved": "12%"}, "Young's modulus": {"bar": "missed, with an error in a change of 21% (23% among films), against a bar of 11% and 64% for predicting no change", "least_change_taken_as_resolved": "26%"}, "refractive index": {"bar": "missed, with an error in a change of 4.1% among films, against a bar of 3.5% and 19% for predicting no change", "least_change_taken_as_resolved": "7%"}, "dielectric constant κ": {"bar": "missed, with an error in a change of 37% (45% among films), against a bar of 15% and 90% for predicting no change", "least_change_taken_as_resolved": "57%"}, "Tauc gap": {"bar": "missed, with an error in a change of 23%, against a bar of 9% and 39% for predicting no change", "least_change_taken_as_resolved": "26%"}, "mean bond length": {"bar": "missed, with an error in a change of 2.7% among films, against a bar of 2% and 22% for predicting no change", "least_change_taken_as_resolved": "4%"}, "mean coordination number": {"bar": "missed, with an error in a change of 13% (15% among films), against a bar of 10% and 69% for predicting no change", "least_change_taken_as_resolved": "17%"}}}, "atoms_in_the_cell": {"Al": 16, "B": 10, "N": 30, "O": 30, "Si": 18}, "density_g_per_cm3": 2.746, "youngs_modulus_gpa": 158.693, "mean_coordination": 3.977, "mean_bond_length_angstrom": 1.719, "formation_energy_ev_per_atom": -1.981, "static_dielectric_constant": 6.943, "refractive_index": 1.788, "tauc_gap_ev": 5.113, "bulk_modulus_gpa": 114.331, "shear_modulus_gpa": 62.543, "electronic_dielectric_constant": 3.129, "hse06_gap_between_levels_at_gamma_ev": 4.697, "failures": [], "structure_from_the_learned_potential": {"cubic_cell_side_angstrom": 10.588, "positions_angstrom": {"Al": [[0.609, 0.355, 2.931], [1.745, 2.348, 0.589], [4.408, 3.181, 10.046], [6.285, 6.931, 2.213], [1.111, 3.771, 2.616], [3.801, 0.198, 10.562], [3.068, 10.025, 7.577], [8.557, 2.392, 3.47], [0.929, 0.494, 8.834], [4.149, 3.198, 4.047], [8.508, 10.261, 4.22], [8.059, 9.205, 6.772], [0.453, 5.43, 5.174], [1.853, 8.527, 4.575], [1.004, 6.214, 0.257], [4.471, 5.481, 8.937]], "B": [[2.503, 9.135, 1.979], [6.047, 1.292, 2.409], [4.052, 7.523, 2.738], [1.698, 6.792, 3.038], [6.664, 0.148, 10.183], [4.925, 9.645, 2.201], [1.464, 8.458, 7.091], [3.88, 2.432, 1.89], [9.224, 7.499, 9.45], [9.709, 3.687, 1.142]], "N": [[7.915, 10.444, 0.049], [6.993, 6.538, 3.891], [0.985, 6.884, 4.243], [0.611, 1.862, 6.462], [2.693, 7.983, 2.925], [1.395, 4.725, 6.62], [3.736, 4.835, 10.503], [6.129, 10.484, 2.054], [1.224, 10.25, 4.519], [1.108, 9.878, 7.344], [5.467, 0.202, 9.663], [1.14, 9.575, 1.759], [1.724, 5.737, 2.015], [4.635, 8.947, 7.855], [9.659, 0.918, 8.488], [2.654, 8.443, 6.251], [10.089, 7.465, 10.587], [8.453, 2.551, 6.48], [8.635, 3.636, 0.313], [0.509, 3.897, 0.569], [4.848, 1.959, 2.803], [7.452, 7.479, 6.778], [3.526, 1.954, 0.529], [4.173, 0.858, 7.346], [6.981, 0.119, 7.201], [3.266, 2.845, 5.629], [3.454, 6.349, 7.748], [3.14, 3.633, 2.409], [3.697, 9.824, 1.53], [4.506, 6.352, 2.155]], "O": [[8.651, 6.402, 8.909], [2.56, 10.511, 9.345], [1.312, 2.285, 9.422], [5.231, 4.488, 4.321], [7.019, 8.058, 1.13], [1.226, 5.281, 9.19], [6.758, 4.745, 2.056], [0.06, 10.046, 10.127], [7.256, 4.864, 7.031], [9.451, 10.107, 5.854], [9.657, 1.023, 3.567], [9.436, 5.173, 5.673], [0.898, 7.312, 7.569], [6.021, 3.043, 0.017], [1.007, 3.81, 4.392], [6.058, 6.113, 8.889], [4.367, 3.477, 8.262], [5.088, 8.477, 2.963], [7.23, 2.153, 2.188], [7.732, 3.839, 4.387], [1.935, 7.757, 0.043], [7.33, 9.061, 4.94], [5.842, 2.487, 6.193], [5.072, 7.408, 5.577], [1.186, 1.852, 2.157], [9.77, 3.562, 2.556], [9.99, 3.606, 8.296], [8.685, 9.526, 2.617], [7.434, 1.125, 4.569], [8.884, 8.798, 8.724]], "Si": [[7.335, 6.249, 7.923], [4.357, 2.455, 6.897], [1.635, 3.215, 5.851], [0.652, 8.708, 0.389], [1.827, 5.904, 7.693], [7.532, 9.524, 1.543], [5.441, 10.423, 7.897], [3.407, 5.179, 1.543], [6.695, 7.548, 5.243], [8.262, 4.178, 5.996], [7.127, 1.492, 6.162], [9.145, 10.273, 9.442], [7.172, 3.477, 1.004], [0.481, 3.776, 9.446], [4.102, 7.685, 6.863], [9.767, 2.214, 7.452], [0.47, 0.139, 5.934], [6.623, 4.912, 3.722]]}}, "structure_relaxed_by_dft": {"cubic_cell_side_angstrom": 10.556, "positions_angstrom": {"Al": [[0.606, 0.357, 2.903], [1.732, 2.363, 0.565], [4.386, 3.172, 9.999], [6.318, 6.783, 2.153], [1.117, 3.762, 2.611], [3.771, 0.196, 10.468], [3.076, 10.013, 7.552], [8.535, 2.386, 3.447], [0.884, 0.484, 8.818], [4.139, 3.141, 4.043], [8.475, 10.211, 4.227], [8.035, 9.172, 6.788], [0.457, 5.422, 5.162], [1.878, 8.531, 4.565], [0.99, 6.188, 0.27], [4.45, 5.459, 8.901]], "B": [[2.501, 9.105, 1.958], [6.062, 1.311, 2.329], [4.09, 7.534, 2.719], [1.719, 6.778, 3.049], [6.487, 0.073, 0.109], [4.925, 9.6, 2.054], [1.446, 8.475, 7.061], [3.873, 2.393, 1.87], [9.194, 7.475, 9.402], [9.68, 3.732, 1.136]], "N": [[7.905, 10.354, 0.108], [6.961, 6.515, 3.891], [1.019, 6.881, 4.257], [0.577, 1.879, 6.428], [2.729, 7.978, 2.932], [1.398, 4.715, 6.607], [3.705, 4.82, 10.471], [6.145, 10.459, 1.734], [1.23, 10.245, 4.497], [1.082, 9.886, 7.318], [5.485, 0.156, 9.748], [1.131, 9.533, 1.754], [1.721, 5.716, 2.031], [4.638, 8.941, 7.863], [9.603, 0.94, 8.487], [2.666, 8.479, 6.255], [10.049, 7.449, 10.546], [8.414, 2.522, 6.428], [8.609, 3.73, 0.306], [0.51, 3.926, 0.554], [4.853, 1.892, 2.783], [7.429, 7.447, 6.751], [3.506, 1.946, 0.511], [4.189, 0.892, 7.453], [6.967, 0.123, 7.207], [3.245, 2.792, 5.621], [3.433, 6.352, 7.73], [3.157, 3.603, 2.409], [3.674, 9.784, 1.461], [4.503, 6.347, 2.139]], "O": [[8.638, 6.368, 8.858], [2.498, 10.449, 9.314], [1.293, 2.301, 9.37], [5.188, 4.457, 4.316], [7.087, 7.906, 1.096], [1.197, 5.299, 9.154], [6.725, 4.775, 2.056], [0.019, 10.012, 10.093], [7.208, 4.84, 6.987], [9.412, 10.094, 5.837], [9.598, 0.993, 3.512], [9.406, 5.14, 5.643], [0.882, 7.312, 7.513], [5.991, 3.067, 0.024], [1.016, 3.806, 4.377], [6.042, 6.089, 8.874], [4.359, 3.522, 8.226], [5.141, 8.504, 2.884], [7.222, 2.173, 2.147], [7.693, 3.811, 4.363], [1.935, 7.726, 0.043], [7.282, 9.052, 4.943], [5.806, 2.466, 6.143], [5.04, 7.4, 5.56], [1.166, 1.863, 2.129], [9.738, 3.561, 2.549], [9.927, 3.624, 8.249], [8.681, 9.359, 2.694], [7.374, 1.103, 4.518], [8.847, 8.774, 8.66]], "Si": [[7.31, 6.22, 7.893], [4.344, 2.451, 6.896], [1.624, 3.208, 5.843], [0.645, 8.689, 0.37], [1.813, 5.913, 7.666], [7.663, 9.346, 1.5], [5.471, 10.409, 8.017], [3.403, 5.164, 1.546], [6.661, 7.539, 5.231], [8.23, 4.149, 5.971], [7.083, 1.46, 6.132], [9.045, 10.254, 9.416], [7.151, 3.519, 0.98], [0.453, 3.795, 9.398], [4.1, 7.692, 6.873], [9.712, 2.211, 7.432], [0.465, 0.164, 5.91], [6.584, 4.898, 3.749]]}}, "run_times": ["melt and quench on the learned potential PET-MAD-S 1.6 (with VASP's single points, to correct its pressure), 6 runs (99 to 104 atoms): 5,905 to 7,288 s each on 4 vCPUs (AMD EPYC).", "r²SCAN+rVV10 relaxation in VASP, 6 runs (99 to 104 atoms): 185 to 1,720 s each on 16 vCPUs (AMD EPYC, Intel Xeon).", "r²SCAN response to a field in VASP, 4 runs (99 to 104 atoms): 699 to 1,099 s each on 16 vCPUs (AMD EPYC).", "r²SCAN response to a field in VASP (again, by damped steps, as the Born charges had missed their sum rule) (99 atoms): 950 s on 16 vCPUs (Intel Xeon).", "r²SCAN+rVV10 force constants in VASP, 4 runs (99 to 104 atoms): 367 to 497 s each on 16 vCPUs (AMD EPYC, Intel Xeon).", "r²SCAN+rVV10 elastic constants in VASP, 6 runs (99 to 104 atoms): 611 to 1,123 s each on 16 vCPUs (AMD EPYC, Intel Xeon).", "HSE06 levels in VASP, 4 runs (99 to 104 atoms): 87 to 286 s each on 16 vCPUs (AMD EPYC).", "r²SCAN optical spectrum in VASP, 4 runs (99 to 104 atoms): 322 to 475 s each on 16 vCPUs (AMD EPYC)."]}